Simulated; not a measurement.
{"formula": "Sr4N2HI", "space_group": "R-3m", "property": "Bader charges", "method": {"name": "r²SCAN, with Bader's analysis of the density", "program": "our DFT code", "known_error": "In our tests on over 100 crystals, our DFT code's and VASP's mean charges of an element differed by 0.01 e in the median, and by about 0.3 e at most, in perchlorates, where our DFT code's match a calculation with all the electrons."}, "notes": ["A Bader charge is not an oxidation state: in a salt it's usually smaller, and in an alloy it also counts how the atoms share the space.", "Our own script averages the atoms' charges, and gives any maximum of the density on a bond between two like atoms of a non-metal or metalloid to those atoms.", "The values leave out spin–orbit coupling.", "The remaining notes are on the crystal's structure and ground state.", "The gap in r²SCAN is typically 20 to 30% too narrow, by our tests."], "values": {"mean_charges_e": {"Sr": 1.41, "N": -2.01, "H": -0.81, "I": -0.82}, "mean_basin_volumes_Å3": {"Sr": 20.0, "N": 23.2, "H": 17.9, "I": 42.7}}, "structure": {"cell": {"a": 3.922, "c": 42.112}, "sites": [["Sr", "6c", 0, 0, 0.1051], ["Sr", "6c", 0, 0, 0.3752], ["N", "6c", 0, 0, 0.2598], ["H", "3a", 0, 0, 0], ["I", "3b", 0, 0, 0.5]], "relaxed_in": "r²SCAN", "starting_structure": "a calculated one, made by putting other elements into a structure from the Materials Project or the Crystallography Open Database and relaxing it with the learned potential PET-OMat"}, "ground_state": {"method": "r²SCAN", "program": "our DFT code", "energy_above_hull_meV_per_atom": 12, "magnetic_order": "none"}, "run_times": {"this_property": ["Our DFT code, r²SCAN single point with Bader charges (8 atoms, 200 k-points): 9 s on 4 vCPUs (Intel Xeon)."]}}